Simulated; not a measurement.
{"step": "CHCO* → CHC* + O*", "face": "Co(0001)", "about": "Part of a network of reactions for the thermal atomic layer deposition of Co on itself. The slab was cut from the crystal at rev-vdW-DF2's lattice (a = 2.478, c = 4.003 Å), and is 6.0 Å thick, with its lowest 50% of atoms held. It's a magnet in rev-vdW-DF2, with up to 1.7 μB on an atom, and the learned potentials that proposed its structures take no spin. In rev-vdW-DF2's tests of this slab with Cl, CO and an adatom, a finer k-mesh than the energies' moved an energy of adsorption by up to 0.02 eV (1.2%), a wider cell (where the site was the same) by 0.01 eV (0.7%), and more held layers by 0.02 eV (0.9%), where the percentages are of those energies' mean size. r²SCAN+rVV10 makes the clean slab a stronger magnet than rev-vdW-DF2 does (1.80 μB an atom against 1.67), and can stand apart on it: counted from CH₄ and H₂, it puts a C atom 0.67 eV higher, against at most 0.13 on the pure metals without spin.", "method": "Plane-wave PAW DFT in our DFT code. rev-vdW-DF2 made the structures and vibrations, from starts that learned potentials proposed, and r²SCAN+rVV10, optB88-vdW and RPBE are single points on those structures. optB88-vdW is close kin to rev-vdW-DF2, so their agreement shows little, and RPBE has no dispersion, so it binds large fragments too weakly. A star marks what is adsorbed. Each fragment is alone in its cell on a clean face, where a film that grows is crowded and rough. Energies are electronic, with no zero-point energy unless they say so. The slab is Co64, with its lowest 32 atoms held, in a cell of 0.85 nm² by 22.5 Å, with a dipole correction. Its k-mesh is 2×2 shifted for structures and 3×3 shifted for energies, which are extrapolated from a Gaussian smearing of 0.2 eV. Each energy had a search for lower electronic states. rev-vdW-DF2's also tested for a magnet, and the other methods have spin only where it found one. Wavenumbers are with the slab held still, so by the reduced mass the stretch of a bond to one of its atoms is too low, by up to about half where that atom is much the lighter. Reactants and products are each at their lowest found, and apart, from runs that aren't among those timed here. Atoms count as bonded within 1.22 times the sum of their covalent radii plus 0.1 Å, and hollows of different stacking aren't told apart.", "search": "The learned potential PET-MAD began 18 scans and 40 guesses with the bonds half made, and refined the lowest, which it also tried at 24 other places. Another learned potential climbed from 32 copies of the lowest tops. DFT tried 4 of the lowest paths, and a lower one may exist. Moves between sites and conformers are taken to be faster than the step. One calculator jumped between all these structures, which is the likely cause of any warning on its trajectory's energy.", "known_errors": ["Against 15 barriers of small molecules on Ru, Rh, Ir and NiAl, derived from measurements (three are those of functionals that match molecular beams, one of them RPBE), the mean absolute error was 0.41 eV (46% of the mean size) in rev-vdW-DF2, 0.50 (55%) in r²SCAN+rVV10, 0.35 (39%) in optB88-vdW and 0.16 (18%) in RPBE. On average rev-vdW-DF2 put the 7 from the gas 0.56 eV (77%) too low, the 5 splittings on the surface 0.29 eV (31%) too low and the 3 recombinations 0.28 eV (22%) too high. In rev-vdW-DF2, 29 differences between them of over 0.2 eV (0.87 on average) were 58% off, and 86% had the right sign. So rev-vdW-DF2 missed our pass mark (0.2 eV and 25%, with differences under 50% off and 85% right in sign). RPBE met it. Trends between faces are barely tested. No measured case had a halogen, a precursor or a large ligand, or was on Mo or a silicide.", "A random 162 steps were searched again on PET-MAD alone, about three times as hard and from another seed. In rev-vdW-DF2 its top was over 0.1 eV lower (about 14% of a typical barrier) in 24, and that much higher in 11. Only 10 of the lower ones were converged saddles that lead to the products, and those were at most 0.5 eV lower.", "As a test of the program alone, VASP made r²SCAN+rVV10 single points on the same structures for 1099 steps of smaller fragments without spin. Its barriers differed from our DFT code's by a mean 0.004 eV (0.6% of their mean size), and by at most 0.03."], "outcome": "The top is a saddle that was converged on DFT's forces, with a negative curvature along its mode. DFT relaxations from its two sides gave the structures before and after it. Those could stop at 0.05 eV/Å, so either may be a shelf and no true minimum.", "top_above_the_reactants_eV": {"rev-vdW-DF2": 1.45, "r²SCAN+rVV10": 1.56, "optB88-vdW": 1.44, "RPBE": 1.63, "range": "0.19 eV, 12% of their mean size (0.12 eV without RPBE)"}, "reaction_energy_eV": {"rev-vdW-DF2": -0.42, "r²SCAN+rVV10": -0.45, "optB88-vdW": -0.45, "RPBE": -0.21, "range": "0.24 eV, 63% of their mean size (0.03 eV without RPBE)", "signs": "agree"}, "rates": {"about": "By transition-state theory, at kT/h over the highest in free energy of the top and the two sides, with no tunnelling, diffusion or count of equivalent paths. Where two fragments meet, a constant is per site, and is to be multiplied by both coverages. The adsorbate's atoms vibrate harmonically on a rigid slab, with imaginary modes and those under 50 cm⁻¹ raised to that, which understates the entropy of what is loosely bound.", "°C": [200, 300, 400], "forward": {"rev-vdW-DF2_zero_point_change_to_the_top_eV": -0.05, "rev-vdW-DF2_prefactor_over_the_top_at_300_°C_per_s": "4.0e+12", "log10_rate_constant_per_s": {"rev-vdW-DF2": [-2.4, 0.3, 2.1], "r²SCAN+rVV10": [-3.5, -0.7, 1.3], "optB88-vdW": [-2.3, 0.3, 2.2], "RPBE": [-4.3, -1.3, 0.8], "range": [2.0, 1.6, 1.4], "range_without_RPBE": [1.2, 1.0, 0.9]}}, "backward": {"rev-vdW-DF2_zero_point_change_to_the_top_eV": -0.03, "rev-vdW-DF2_prefactor_over_the_top_at_300_°C_per_s": "1.2e+13", "log10_rate_constant_per_s": {"rev-vdW-DF2": [-6.5, -3.1, -0.6], "r²SCAN+rVV10": [-8.1, -4.3, -1.7], "optB88-vdW": [-6.8, -3.3, -0.8], "RPBE": [-6.2, -2.8, -0.4], "range": [1.9, 1.5, 1.3], "range_without_RPBE": [1.6, 1.2, 1.1]}}}, "in_rev-vdW-DF2": {"apart": {"CHCO*": "C to 3 Co (×2); O to 1 Co", "CHC*": "C to 3 Co (×2)", "O*": "O to 3 Co"}, "along_the_path": {"before": {"eV_against_the_top_on_the_structures_mesh": -1.4, "parting_C3–O4_Å": 1.26, "bonded": "C to 3 Co (×2); O to 1 Co"}, "top": {"eV_against_the_top_on_the_structures_mesh": 0.0, "parting_C3–O4_Å": 1.8, "bonded": "C to 3 Co (×2); O to 2 Co"}, "after": {"eV_against_the_top_on_the_structures_mesh": -1.59, "parting_C3–O4_Å": 2.78, "bonded": "C to 3 Co (×2); O to 3 Co"}}, "at_the_top": {"bonds_to_the_slab_Å": {"C1–Co(s)": [2.07, 2.08, 2.11], "C3–Co(s)": [1.82, 1.91, 1.99], "O4–Co(s)": [1.89, 1.93]}, "own_bonds_Å": {"C1–H2": 1.09, "C1–C3": 1.37}, "bader_charge_e": -1.32, "bader_charges_e": {"C1": -0.36, "H2": 0.11, "C3": -0.29, "O4": -0.78}, "work_function_eV": {"clean": 5.21, "with_it": 5.11}, "d_band_centre_of_the_bonded_atoms_when_clean_eV": -1.39, "moment_of_the_cell_μB": {"clean": 106.89, "with_it": 104.94}, "largest_move_of_a_slab_atom_Å": 0.16, "wavenumbers_cm-1": "515i 178 266 292 365 431 465 521 694 883 1311 3053", "structure_Å": "C1 0.00 0.00 1.51; H2 0.06 -0.44 2.51; C3 0.05 1.32 1.15; O4 1.11 2.74 1.51; Co(s) -1.40 0.51 0.06; Co(s) -0.10 -1.56 0.11; Co(s) 1.26 0.46 -0.06; Co(s) -0.15 2.75 0.05; Co(s) 2.41 2.66 0.13"}}, "run_times": ["a search for a fragment's poses with the learned potential PET-MAD (68 atoms): 245 s on 16 vCPUs (AMD EPYC).", "a search for a step's saddles with the learned potential PET-MAD (68 atoms): 967 s on 16 vCPUs (AMD EPYC).", "rev-vdW-DF2 search for a saddle and its ends in our DFT code, with the learned potential PET-MAD choosing the steps, 2 runs (68 atoms): 1,348 to 2,265 s each on 16 vCPUs (AMD EPYC, Intel Xeon).", "rev-vdW-DF2 relaxation of a slab in our DFT code (64 atoms): 82 s on 16 vCPUs (Intel Xeon).", "rev-vdW-DF2 single point on a slab in our DFT code, with a search for lower electronic states, 3 runs (64 to 68 atoms): 138 to 481 s each on 16 vCPUs (Intel Xeon).", "r²SCAN+rVV10 single point on a slab in our DFT code, with a search for lower electronic states, 2 runs (64 to 68 atoms): 241 to 315 s each on 16 vCPUs (AMD EPYC).", "optB88-vdW single point on a slab in our DFT code, with a search for lower electronic states, 2 runs (64 to 68 atoms): 147 to 277 s each on 16 vCPUs (AMD EPYC, Intel Xeon).", "RPBE single point on a slab in our DFT code, with a search for lower electronic states, 2 runs (64 to 68 atoms): 124 to 217 s each on 16 vCPUs (AMD EPYC, Intel Xeon).", "searches for saddles and their ends with a learned potential, and not DFT (68 atoms): 7 s on one shared H100.", "rev-vdW-DF2 force constants of an adsorbate by finite differences in our DFT code (68 atoms): 697 s on 16 vCPUs (AMD EPYC)."]}